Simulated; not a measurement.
{"formula": "LaBiScO2", "space_group": "Cmcm", "property": "electric field gradients and quadrupole couplings", "method": {"name": "r²SCAN", "program": "dft", "known_error": "In our tests on 74 crystals, 83 quadrupole couplings of various elements lay typically 10% from the measured ones, and within 25% four times in five, though small ones can be far off."}, "notes": ["The gradients are for atoms at rest. Vzz is the tensor's principal value of largest size. A coupling is the size of eQVzz/h, for the isotope's tabulated quadrupole moment Q (Stone, IAEA, INDC(NDS)-0833, 2021, and for Bi arXiv:2503.19488). The gradients are calculated with harder PAW data than usual, which can change the gradients at elements other than Bi by about a tenth.", "Spin–orbit coupling is left out, which can move the gradients at and beside Bi. In our tests it moved some heavy elements' by next to nothing, and Bi's in Bi₂Se₃ by over half."], "caution": "Some of these results are doubtful; see the notes after them.", "structure": {"cell": {"a": 5.533, "b": 13.656, "c": 5.449}, "sites": [["La", "4c", 0, 0.0949, 0.25], ["Bi", "4c", 0, 0.75, 0.25], ["Sc", "4c", 0, 0.4361, 0.25], ["O", "8e", 0.266, 0, 0]], "relaxed_in": "r²SCAN", "starting_structure": "a calculated one from the Alexandria database"}, "values": {"sites": {"La": {"Vzz_1e21_V_per_m2": -2.54, "asymmetry": 0.7, "isotope": "139La", "quadrupole_coupling_size_MHz": 12.6, "highest_NQR_line_MHz": 2.57}, "Bi": {"Vzz_1e21_V_per_m2": -72.1, "asymmetry": 0.08, "Vzz_axis": "along b", "isotope": "209Bi", "quadrupole_coupling_size_MHz": 736, "highest_NQR_line_MHz": 123}, "Sc": {"Vzz_1e21_V_per_m2": 5.82, "asymmetry": 0.18, "isotope": "45Sc", "quadrupole_coupling_size_MHz": 30.9, "highest_NQR_line_MHz": 6.61}, "O": {"Vzz_1e21_V_per_m2": 0.62, "asymmetry": 0.14, "isotope": "17O", "quadrupole_coupling_size_MHz": 0.381, "highest_NQR_line_MHz": 0.114}}}, "ground_state": {"method": "r²SCAN", "program": "dft", "energy_above_hull_meV_per_atom": 103, "magnetic_order": "none"}, "notes_on_the_results": {"notes": ["By Löwdin's projections, Bi's p orbital along the axis of Vzz holds 1.44 electrons, and the two across it 1.16 each on average. These counts move charge from anions to cations, so they compare only between sites with like neighbours, and to about 0.03 electron. In our tests such counts followed large changes of a gradient, but not always those of about 10%.", "At La, Sc and O, a coarser mesh of k-points may change the gradient by up to a quarter, or by 0.04 × 10²¹ V/m² where it is small."]}, "run_times": {"this_property": ["r²SCAN single point with electric field gradients, 2 runs (10 atoms, 800 eV cutoff): 53 s (864 k-points) and 75 s (1,944 k-points) on 16 vCPUs (Intel Xeon).", "r²SCAN single point (10 atoms, 480 k-points): 45 s on 4 vCPUs (Intel Xeon).", "Together these used 37 vCPU-minutes."]}}